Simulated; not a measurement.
{"formula": "Mg8Ag2Sn", "space_group": "Imm2", "property": "Bader charges", "method": {"name": "r²SCAN, with Bader's analysis of the density", "program": "our DFT code", "known_error": "In our tests on over 100 crystals, our DFT code's and VASP's mean charges of an element differed by 0.01 e in the median, and by about 0.3 e at most, in perchlorates, where our DFT code's match a calculation with all the electrons."}, "notes": ["Sites are numbered by element in the order of the structure's list, and are given only where an element's atoms differ by 0.05 e or more.", "A Bader charge is not an oxidation state: in a salt it's usually smaller, and in an alloy it also counts how the atoms share the space.", "Our own script averages the atoms' charges, and gives any maximum of the density on a bond between two like atoms of a non-metal or metalloid to those atoms.", "Electrons between the atoms, as in an electride, count as an atom's unless the density has a maximum there.", "The values leave out spin–orbit coupling."], "values": {"mean_charges_e": {"Mg": 1.33, "Ag": -3.73, "Sn": -3.19}, "charges_of_unlike_sites_e": {"Mg1": 1.33, "Mg2": 1.37, "Mg3": 1.44, "Mg4": 1.26, "Mg5": 1.28}, "mean_basin_volumes_Å3": {"Mg": 9.1, "Ag": 52.8, "Sn": 54.6}}, "structure": {"cell": {"a": 4.716, "b": 14.301, "c": 6.91}, "sites": [["Mg", "2a", 0, 0, 0], ["Mg", "2b", 0, 0.5, 0.2119], ["Mg", "4d", 0, 0.165, 0.6826], ["Mg", "4d", 0, 0.2049, 0.1343], ["Mg", "4d", 0, 0.3767, 0.8408], ["Ag", "4d", 0, 0.3398, 0.4361], ["Sn", "2a", 0, 0, 0.4191]], "relaxed_in": "r²SCAN", "starting_structure": "a calculated one from the Alexandria database"}, "ground_state": {"method": "r²SCAN", "program": "our DFT code", "energy_above_hull_meV_per_atom": 65, "magnetic_order": "none"}, "run_times": {"this_property": ["Our DFT code, r²SCAN single point with Bader charges (11 atoms, 432 k-points): 20 s on 16 vCPUs (AMD EPYC)."]}}